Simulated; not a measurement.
{"formula": "Hg3SeS2", "space_group": "Cc", "property": "relaxed structure and formation energy", "method": {"name": "r²SCAN+rVV10", "program": "our DFT code", "known_error": "On compounds with a large volume per atom in our tests, it missed measured formation enthalpies by 0.06 eV per atom and volumes by 1.7% on average. Its competing phases and elements may have used one too. Put on one zero, their energies agreed within 0.13 meV per atom in nine of ten, but about one magnetic run in fifty ended in another state."}, "notes": ["A learned potential took the relaxation's first steps, and DFT finished it. No distortion of lower symmetry was looked for, except any that an order of spins or orbitals brings, so the crystal may be unstable against one.", "The values with spin–orbit coupling rest on a further run, with no atom moved. All the others leave it out. In our tests on six compounds, our DFT code and VASP differed by 0.01 eV per atom on average in the coupling's effect on the formation energy.", "The hull is built from a list of measured and predicted phases of these elements, in the same method. Most of those were relaxed by a learned potential and then loosely by DFT, which in a few left the potential's cell as it was.", "A label such as Hg1 counts that element's sites, in the structure's order.", "The formation energy is relative to solid Hg, trigonal Se and orthorhombic S₈.", "Our list of phases has no other structure of this formula, so none was compared."], "caution": "Some of these results are doubtful; see the notes after them.", "structure": {"cell": {"a": 7.319, "b": 12.686, "c": 7.314, "beta": 109.46}, "sites": [["Hg", "4a", 0, 0.0821, 0], ["Hg", "4a", 0.0131, 0.2441, 0.5035], ["Hg", "4a", 0.0138, 0.4093, 0.0145], ["Se", "4a", 0.3844, 0.0843, 0.1299], ["S", "4a", 0.3835, 0.2535, 0.632], ["S", "4a", 0.3836, 0.4171, 0.1302]], "relaxed_in": "r²SCAN+rVV10", "before_relaxation": {"source": "a calculated one from the Alexandria database", "space_group": "Cc", "cell": {"a": 7.456, "b": 12.899, "c": 7.457, "beta": 109.65}, "sites": [["Hg", "4a", 0, 0.083, 0], ["Hg", "4a", 0.0118, 0.2439, 0.5009], ["Hg", "4a", 0.0149, 0.4103, 0.0118], ["Se", "4a", 0.3845, 0.0846, 0.1282], ["S", "4a", 0.3831, 0.2524, 0.6296], ["S", "4a", 0.3844, 0.4174, 0.1294]]}}, "values": {"formation_energy_eV_per_atom": -0.207, "energy_above_hull_meV_per_atom": 38, "cohesive_energy_eV_per_atom": 2.05, "band_gap_eV": 0.0, "states_at_fermi_level_per_eV_per_atom": 0.005, "unenhanced_sommerfeld_coefficient_mJ_per_K2_per_mol_of_atoms": 0.012, "density_g_per_cm3": 7.73, "volume_Å3_per_atom": 26.68, "magnetic_order": "none", "formation_energy_with_spin_orbit_eV_per_atom": -0.219, "band_gap_with_spin_orbit_eV": 0.0, "states_at_fermi_level_with_spin_orbit_per_eV_per_atom": 0.006, "dimensions_of_bonding": 3, "is_polar": true, "nearest_neighbours_Å": {"Hg–S": 2.54, "Hg–Se": 2.65}, "neighbours": {"Hg1": "3 S (1 at 2.55 and 2 at 2.56 Å) and 1 Se at 2.65 Å [HgS₃Se tetrahedron]", "Hg2": "3 S (1 at 2.55 and 2 at 2.56 Å) and 1 Se at 2.66 Å [HgS₃Se tetrahedron]", "Hg3": "2 S at 2.54 and 2.55 Å and 2 Se at 2.65 and 2.66 Å [HgS₂Se₂ tetrahedron, angles 106 to 113°]", "Se": "4 Hg (2 at 2.65 and 2 at 2.66 Å)", "S1": "4 Hg (1 at 2.54 and 3 at 2.56 Å)", "S2": "4 Hg (3 at 2.55 and 1 at 2.56 Å)"}, "lowest_mixture_of_other_formulas": [{"formula": "HgS", "space_group": "P3_221", "share_of_atoms": 0.667, "formation_energy_eV_per_atom": -0.242, "structure_is_from": "the Materials Project"}, {"formula": "HgSe", "space_group": "P3_221", "share_of_atoms": 0.333, "formation_energy_eV_per_atom": -0.254, "structure_is_from": "the Materials Project"}], "energy_above_that_mixture_meV_per_atom": 38}, "notes_on_the_results": {"notes": ["The states at the Fermi level are averaged over about 0.1 eV. The mesh of k-points doesn't resolve so few, so they and the Sommerfeld coefficient are only rough.", "Through their 1 Se and 3 S, Hg1 and Hg2 each share corners with 12 Hg (Hg–S/Se–Hg 107 to 112°). Through its 2 Se and 2 S, Hg3 shares corners with 12 Hg (Hg–S/Se–Hg 107 to 112°).", "The HgSe in the mixture lies 24 meV per atom below its usual form, which is in space group F-43m (COD 9000047).", "The relaxed crystal is itself among the listed phases, one from Alexandria.", "No lower state came from starting with parallel spins.", "Any gap is under 0.05 eV, as the valence and conduction bands touch or nearly do. They are at most 0.01 eV apart.", "With spin–orbit coupling it has no gap, as the valence and conduction bands touch. Without it there is none, as they touch.", "Its bands, in r²SCAN+rVV10, touch or overlap only slightly, and that functional can close a real gap."]}, "run_times": {"relaxation_and_ground_state": ["The learned potential PET-MAD, first guess at the structure, which DFT may not use (12 atoms): 17 s on 4 vCPUs (Intel Xeon).", "Our DFT code, r²SCAN+rVV10 single point, 5 runs (12 atoms): from 19 s (108 k-points, light settings) to 70 s (108 k-points, spin-polarised, light settings) on 4 vCPUs, summing to 3.7 min.", "Our DFT code, r²SCAN+rVV10 relaxation (12 atoms, 5×5×5 k-mesh, 5 steps): 1.9 min on 4 vCPUs (Intel Xeon Platinum 8259CL).", "Our DFT code, r²SCAN+rVV10 single point with band energies (12 atoms, 135 k-points, bands at 241 k-points): 41 s on 16 vCPUs (AMD EPYC).", "Our DFT code, r²SCAN+rVV10 single point with band energies, 2 runs (12 atoms, 135 k-points): 35 s (bands at 5 k-points) and 52 s (bands at 10 k-points) on 4 vCPUs.", "Our DFT code, r²SCAN+rVV10 single point with density of states (12 atoms, 4×4×4 k-mesh, 8×8×8 k-mesh for the density of states): 70 s on 4 vCPUs (AMD EPYC 9R45).", "Our DFT code, r²SCAN+rVV10+SOC single point with density of states (12 atoms, 4×4×4 k-mesh, 8×8×8 k-mesh for the density of states): 3.1 min on 16 vCPUs (AMD EPYC).", "Our DFT code, r²SCAN+rVV10+SOC single point with band energies (12 atoms, 4×4×4 k-mesh, bands at 13 k-points): 1.9 min on 4 vCPUs (Intel Xeon Platinum 8375C).", "Together these used 1.7 vCPU-hours."]}}